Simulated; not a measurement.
{"formula": "Pd5AlSi", "space_group": "P4/mmm", "property": "plasma frequency and Fermi velocity", "method": {"name": "r²SCAN", "program": "The DFT code and BoltzTraP2 26.3.1", "known_error": "In our tests on 28 metals, its plasma frequencies missed the measured ones by 13% in the median and were mostly too high, most of all in the magnets Fe and FeSn, at 1.7 and 2.6 times the measured."}, "notes": ["BoltzTraP2 interpolated the bands from 450 irreducible k-points. The sums over the Fermi surface are at 300 K, without spin–orbit coupling. The plasma frequency is Drude's, unscreened. All electrons are taken to have one mean free path λ, which isn't calculated. Correlations that make electrons heavier are left out."], "structure": {"cell": {"a": 3.926, "c": 6.729}, "sites": [["Pd", "1a", 0, 0, 0], ["Pd", "4i", 0, 0.5, 0.2866], ["Al", "1c", 0.5, 0.5, 0], ["Si", "1b", 0, 0, 0.5]], "relaxed_in": "r²SCAN", "starting_structure": "a calculated one from the Alexandria database"}, "values": {"plasma_frequency_eV": 5.25, "rms_fermi_velocity_1e5_m_per_s": 7.85, "resistivity_times_mean_free_path_1e-16_ohm_m2": 14.5, "lowest_plasma_frequency_eV": 5.03, "highest_plasma_frequency_eV": 5.67, "resistivity_times_mean_free_path_along_best_axis_1e-16_ohm_m2": 12.1, "resistivity_times_mean_free_path_along_worst_axis_1e-16_ohm_m2": 16.1}, "ground_state": {"method": "r²SCAN", "program": "dft", "energy_above_hull_meV_per_atom": 22, "magnetic_order": "none"}, "notes_on_the_results": {"notes": ["The plasma frequency is 5.03 eV in the ab plane and 5.67 along c, with a root mean square of 5.25. On their own k-mesh, these sums have 0.25 states per eV and atom at the Fermi level.", "The resistivity times λ is 16.1 × 10⁻¹⁶ Ω m² in the ab plane and 12.1 along c, with a harmonic mean of 14.5."]}, "run_times": {"this_property": ["r²SCAN single point with band energies, 2 runs (7 atoms, 392 k-points): 11 s (bands at 84 k-points) and 12 s (bands at 192 k-points) on 4 vCPUs (AMD EPYC).", "r²SCAN single point with band energies, 3 runs (7 atoms, 392 k-points): from 7 s to 8 s (both of those: bands at 320 k-points) on 16 vCPUs (AMD EPYC), summing to 23 s.", "BoltzTraP2, band interpolation and Boltzmann transport, 3 runs (7 atoms, 6 bands): from 9 s (84 irreducible k-points) to 9 s (450 irreducible k-points) on 4 vCPUs (AMD EPYC), summing to 27 s.", "Together these used 9.5 vCPU-minutes."]}}